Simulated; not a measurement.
{"formula": "Ge4Sb2Te7", "space_group": "R-3m", "property": "electronic permittivity and Born charges", "method": {"name": "HSE06 perturbation theory, with the ions held, on the structure from r²SCAN+rVV10", "program": "dft", "known_error": "In our tests of HSE06 on 19 crystals without moments, the electronic permittivity was typically 2% from the measured one, and at worst 35% too low."}, "notes": ["The remaining notes are on the crystal's structure and ground state.", "The ground state's two gaps alone don't show whether spin–orbit coupling has inverted the bands.", "Without spin–orbit coupling, a narrow gap in r²SCAN+rVV10 of a compound of Sb, Te, Hg or Tl can be too wide as well as too narrow.", "With spin–orbit coupling a gap in r²SCAN+rVV10 is usually too narrow, unless the bands are inverted, so it needn't be nearer the real one than the gap without."], "caution": "Some of these results are doubtful; see the notes after them.", "structure": {"cell": {"a": 4.23, "c": 72.338}, "sites": [["Ge", "6c", 0, 0, 0.0708], ["Ge", "6c", 0, 0, 0.3098], ["Sb", "6c", 0, 0, 0.4553], ["Te", "3a", 0, 0, 0], ["Te", "6c", 0, 0, 0.1456], ["Te", "6c", 0, 0, 0.2394], ["Te", "6c", 0, 0, 0.3804]], "relaxed_in": "r²SCAN+rVV10", "starting_structure": "a calculated one, made by putting other elements into a structure from the Materials Project or the Crystallography Open Database and relaxing it with the learned potential PET-OMat"}, "values": {"electronic_permittivity": null, "refractive_index": null, "principal_refractive_indices": null, "birefringence": null, "reflectance_below_the_gap": null, "electronic_polarisability_Å3_per_formula_unit": null, "electronic_permittivity_tensor": null, "born_charges_e": null}, "ground_state": {"method": "r²SCAN+rVV10", "program": "dft", "energy_above_hull_meV_per_atom": 27, "magnetic_order": "none"}, "notes_on_the_results": {"notes": ["The numbers that follow are only as calculated, and are too unsure to count as results. The response to a field didn't converge with the k-points of our usual mesh, and no finer one was run.", "Electronic permittivity ε∞, with the ions held: 41.21 in the plane of a and b and 29.17 along c, with a mean of 37.20. Well below the gap and above the vibrations, the mean gives a refractive index of 6.099, and the birefringence is 1.019, with the lower index for a field along c.", "Born charges in e, as means over directions, with their range over an element's sites: Ge +7.85 to +8.24, Sb +8.20, Te −8.19 to −4.81.", "Where the gap without exact exchange is narrow or closed, as it is here, HSE06's electronic permittivity can be far off.", "Spin–orbit coupling more than halves the gap in r²SCAN+rVV10, so these values, which leave it out, may be far off.", "The structure's stability wasn't tested in HSE06. In r²SCAN+rVV10 a vibration at Γ is imaginary, at 81i cm⁻¹."]}, "run_times": {"this_property": ["HSE06 single point (13 atoms, 25 k-points): 20 s on 16 vCPUs (AMD EPYC).", "HSE06 DFPT permittivity and Born charges with their ground state (13 atoms, 25 k-points): 15 min on 32 vCPUs (AMD EPYC).", "Together these used 8.1 vCPU-hours."]}}